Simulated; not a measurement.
{"formula": "V3O4F2", "space_group": "P1", "property": "effective masses", "method": {"name": "r²SCAN+U without spin–orbit coupling or phonons, as the bare bands' conductivity masses, averaged over each edge's carriers at 300 K", "program": "The DFT code and BoltzTraP2 26.3.1"}, "notes": ["A carrier's mass is the harmonic mean over directions.", "The distance to the next band is the least at one k-point, among the states within 0.1 eV of the edge.", "A density-of-states mass is that of one band with both spins which would hold as many carriers.", "The moments are held in their order, which a real crystal may have lost at 300 K. Another order, even of nearly the same energy, can halve or double a heavy mass.", "These masses can depend strongly on the U, and with the same U two codes differed by a quarter in one of our tests. Real carriers in such a crystal may hop as small polarons, which are left out.", "Coordinates of k are in the reciprocal axes of the conventional cell.", "The remaining notes are on the crystal's structure and ground state.", "In our tests on oxides, the gap in r²SCAN with a U missed measured ones by 0.5 eV on average, and was about as often too wide as too narrow.", "r²SCAN+U can choose the wrong magnetic order, or give one to a crystal that really has none."], "caution": "Some of these results are doubtful; see the notes after them.", "values": {"electron_mass_mₑ": 2.7, "electron_masses_by_direction_mₑ": {"at 20° from [1−10]": 1.2, "at 7° from [01−1]": 5.1, "at 19° from [111]": 17}, "electron_density_of_states_mass_mₑ": 4.5, "effective_density_of_conduction_states_at_300_K_per_cm3": 2.4e+20, "conduction_bottom_at": "zone-boundary point k = (0.5, 0.5, 0.5)", "distance_to_the_next_conduction_band_of_its_spin_eV": 0.06, "distance_to_the_conduction_bottom_of_the_other_spin_eV": 1.35, "hole_mass_mₑ": 3.5, "hole_masses_by_direction_mₑ": {"at 26° from [1−10]": 1.8, "at 9° from [111]": 5.6, "at 18° from [01−1]": 7.3}, "hole_density_of_states_mass_mₑ": 4.2, "effective_density_of_valence_states_at_300_K_per_cm3": 2.1e+20, "valence_top_at": "near k = (−0.02, 0.37, 0.29)", "distance_to_the_next_valence_band_of_its_spin_eV": 0.08, "distance_to_the_valence_top_of_the_other_spin_eV": 2.19}, "structure": {"cell": {"a": 4.604, "b": 5.517, "c": 7.555, "alpha": 85.79, "beta": 87.46, "gamma": 86.85}, "sites": [["V", "1a", 0, 0, 0], ["V", "1a", -0.0061, 0.3296, 0.6551], ["V", "1a", 0.5016, 0.8298, 0.6604], ["V", "1a", 0.5216, 0.1838, 0.3368], ["V", "1a", 0.5397, 0.5304, 0.0068], ["V", "1a", 0.9812, 0.652, 0.3252], ["O", "1a", 0.2998, 0.4853, 0.225], ["O", "1a", 0.3073, 0.8008, 0.8942], ["O", "1a", 0.3117, 0.1307, 0.5657], ["O", "1a", 0.7012, 0.5325, 0.7678], ["O", "1a", 0.6936, 0.2117, 0.0937], ["O", "1a", 0.7181, 0.8629, 0.4283], ["O", "1a", 0.803, 0.7093, 0.0989], ["O", "1a", 0.8101, 0.373, 0.4294], ["F", "1a", 0.1959, 0.3002, 0.8946], ["F", "1a", 0.2009, 0.6297, 0.557], ["F", "1a", 0.2019, 0.9722, 0.2338], ["F", "1a", 0.8071, 0.0285, 0.7631]], "relaxed_in": "r²SCAN+U (U = 1 eV on V)", "starting_structure": "a calculated one from the Materials Project"}, "ground_state": {"method": "r²SCAN+U", "program": "dft", "energy_above_hull_meV_per_atom": 27, "magnetic_order": "ferromagnetic"}, "notes_on_the_results": {"notes": ["HSE06 puts the conduction bottom near k = (0.15, 0.14, −0.05), so the electrons' masses may differ from these.", "HSE06 puts the valence top at zone-boundary point k = (0, 0.5, 0.5), so the holes' masses may differ from these.", "The gap of these bands, 0.21 eV, is well under HSE06's, 1.19, but HSE06 can overstate the gaps of such compounds, so either may be the nearer.", "The real crystal may be a metal, without these band edges.", "The remaining notes are on the crystal's structure and ground state.", "Another structure of this formula, one from the Materials Project in space group Pmn2_1, lies 26 meV per atom below the crystal."], "on_the_method": {"known_error": "We have no test on magnets or on bands as narrow as its holes', whose masses depend strongly on the functional and the U, and whose real carriers often hop as small polarons."}}, "run_times": {"this_property": ["r²SCAN+U single point with band energies, 6 runs (18 atoms, 192 k-points, spin-polarised): from 46 s (bands at 1 k-point) to 2.5 min (bands at 320 k-points) on 16 vCPUs (Intel Xeon), summing to 12 min.", "BoltzTraP2, band interpolation and Boltzmann transport (18 atoms, 7 bands, 673 irreducible k-points): 15 s on 4 vCPUs (AMD EPYC).", "Together these used 3.1 vCPU-hours."]}}